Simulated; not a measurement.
{"formula": "ZrCo4Ag", "space_group": "F-43m", "property": "magnetic ground state among collinear orders", "method": {"name": "r²SCAN", "program": "dft", "known_error": "On metals of V to Ni other than oxides and halides in our tests, it told rightly whether a magnet has a net moment or is an antiferromagnet in 82 of 96, made strong magnets' net moments 14% too large on average, and gave moments to 13 of 22 that have no magnetic order. Its competing phases and elements may have used any of our builds. Put on one zero, their energies agreed within 0.13 meV per atom in nine of ten, but about one magnetic run in fifty ended in another state."}, "notes": ["The moments are spins alone, and a site's is that within a sphere whose radius is about 0.4 of its atom's shortest bond.", "Moments that are too large can reverse the polarisation's sign, as they do in iron.", "r²SCAN puts the magnetic metals Cr, Fe and Co too low in energy beside many of their compounds, so one that has been made can seem unstable, most of all where that element is among its competing phases.", "In our tests r²SCAN made most magnetic metals' net moments too large, a few by over half. A weak moment can be several times too large, and even a large one may not be real."], "caution": "Some of these results are doubtful; see the notes after them.", "structure": {"cell": {"a": 6.858}, "sites": [["Zr", "4a", 0, 0, 0], ["Co", "16e", 0.6257, 0.6257, 0.6257], ["Ag", "4c", 0.25, 0.25, 0.25]], "relaxed_in": "r²SCAN", "starting_structure": "a calculated one from the Alexandria database"}, "values": {"magnetic_order": "ferromagnetic", "kind_of_order_is_decided_in_this_method": true, "net_moment_μB_per_formula_unit": 5.89, "magnetisation_T": 0.85, "site_moments_μB": {"Zr": -0.44, "Co": 1.78, "Ag": -0.05}, "spin_polarisation_at_fermi_level_percent": -50, "list_of_orders": [{"order": "parallel spins", "energy_meV_per_magnetic_atom": 0}, {"order": "spins opposed in none of the Co–Co pairs at 2.41 Å and half at 2.44 Å", "energy_meV_per_magnetic_atom": 74}, {"order": "spins opposed in none of the Co–Co pairs at 2.41 Å and 2/3 at 2.44 Å", "energy_meV_per_magnetic_atom": 96}, {"order": "spins opposed in half of the Co–Co pairs at 2.41 Å and none at 2.44 Å", "energy_meV_per_magnetic_atom": 112}]}, "ground_state": {"method": "r²SCAN", "program": "dft", "energy_above_hull_meV_per_atom": 80}, "notes_on_the_results": {"notes": ["By their coarse meshes of k-points, the list's energies can be several meV off.", "The polarisation is averaged over about 0.1 eV, and is negative since it favours the minority spin.", "The opposed moments on Zr are too small to count in the order's name, and over 0.5 μB they would make it ferrimagnetic.", "This is the lowest state found from nine collinear starts. The list's distances and energies, per Co, are from rougher runs with fewer k-points, on the structure relaxed from parallel spins. With the two compared states relaxed and with the full k-points, the best other state lies 63 meV per Co higher. The list leaves out further states, from +155 up."]}}